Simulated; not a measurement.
{"material": "amorphous Si₀.₉Ge₀.₁O₂ on InGaAs₂", "family": "amorphous insulators on silicon, germanium and other cubic channels", "design": {"channel": "InGaAs2", "host": "Si", "guest": "Ge", "share": 0.1, "nitrogen": 0}, "what": "one cell of amorphous Si₀.₉Ge₀.₁O₂", "formula": "Ge4O78Si35", "method": "Quenched from the melt with the learned potential PET-MAD, which also gave the vibrations, and relaxed with its cell in r²SCAN (our DFT code). The gap with vibrations is from one snapshot, so its difference from the gap at rest is noisy. A gap is at Γ. It passes over one filled level for every 20 anions, and up to as many empty ones that are spread over fewer than ten atoms. The optical permittivity is from r²SCAN in VASP.", "check_against_measurements": {"summary": "This method failed its check, against internal photoemission from one group on 12 channels and photoemission from seven groups on silicon. Between channels, a change in the insulator's conduction edge over the channel's valence edge was 0.68 eV off (root mean square), where 0.5 was allowed and predicting no change gives 0.70. A change of insulator was 0.69 eV off for electrons, against 0.64, and 0.87 for holes, against 0.92. Without silica, both were about twice as far off as predicting no change. Against internal photoemission, the conduction edges of insulators other than silica lay 0.5 eV too low on silicon, on average, and 0.5 eV too high on germanium. Barriers for holes were 0.7 eV too high on average, and Al₂O₃'s and HfO₂'s on silicon 0.9 to 2.3 eV too high. Nine of the alloy channels weren't compared, SiGe among them. The channel's gap, which the barrier for electrons subtracts, is unchecked, as are the density, the permittivity and the bonds.", "properties": {}}, "caveats": ["By our own rule, a cell is partly crystallised if its cations' strongest Bragg peak is over half a perfect crystal's. Glassy ones have 0.15 to 0.4 of it, and some lie between.", "The hybrid's gaps of these glasses can miss those of real films by about 2 eV either way. Silica's is 9.9 eV against a measured 8.9 (Afanas'ev and Stesmans, 2000)."], "quench_ps": 13.8, "partly_crystallised": false, "density_g_cm3": 2.408, "optical_permittivity_zz": 2.173, "gap_ev": {"r2scan": 5.282, "hse06": 6.431, "dielectric_dependent_pbe0": 9.433, "dielectric_dependent_pbe0_with_vibrations": 9.105}, "cations": {"Ge": {"anions_around": 4.0, "median_bond_angstrom": 1.747}, "Si": {"anions_around": 4.029, "median_bond_angstrom": 1.619}}, "largest_force_left_ev_angstrom": 0.046, "structure_from_learned_potential": {"lattice_angstrom": [[12.035, 0.0, 0.0], [0.0, 12.035, 0.0], [0.0, 0.0, 12.035]], "sites_fractional": [["O", 0.5997, 0.2298, 0.8831], ["Si", 0.0615, 0.9337, 0.2281], ["O", 0.5083, 0.5536, 0.954], ["O", 0.7978, 0.8066, 0.8684], ["Si", 0.8228, 0.9212, 0.1965], ["O", 0.9727, 0.6971, 0.3477], ["Si", 0.8208, 0.4781, 0.7793], ["O", 0.7271, 0.8879, 0.1073], ["O", 0.527, 0.9866, 0.5127], ["Ge", 0.0797, 0.1617, 0.8633], ["O", 0.4546, 0.3186, 0.7364], ["O", 0.1962, 0.0783, 0.8476], ["O", 0.3556, 0.4705, 0.3078], ["O", 0.0428, 0.8595, 0.5216], ["O", 0.166, 0.9771, 0.1531], ["O", 0.0757, 0.2744, 0.7744], ["O", 0.9537, 0.8987, 0.1575], ["O", 0.83, 0.587, 0.8603], ["Si", 0.6154, 0.0765, 0.4791], ["Si", 0.8387, 0.1256, 0.5443], ["O", 0.1446, 0.5836, 0.9823], ["O", 0.8432, 0.1817, 0.6658], ["O", 0.6372, 0.6375, 0.5641], ["O", 0.68, 0.828, 0.6856], ["O", 0.355, 0.1423, 0.4467], ["Si", 0.6856, 0.5122, 0.5699], ["Si", 0.504, 0.6756, 0.8923], ["O", 0.9955, 0.6825, 0.6493], ["Si", 0.4427, 0.4524, 0.0197], ["Ge", 0.2971, 0.7813, 0.7898], ["O", 0.7523, 0.6454, 0.3282], ["Si", 0.3181, 0.6144, 0.5975], ["O", 0.1804, 0.6088, 0.3261], ["Ge", 0.7589, 0.1453, 0.3074], ["Si", 0.6568, 0.7753, 0.0706], ["O", 0.8286, 0.0529, 0.2206], ["O", 0.4305, 0.3399, 0.9483], ["Si", 0.106, 0.6338, 0.7091], ["O", 0.1634, 0.0507, 0.5069], ["Si", 0.7838, 0.3434, 0.1558], ["O", 0.1318, 0.3979, 0.1144], ["O", 0.3337, 0.9212, 0.8038], ["O", 0.4006, 0.342, 0.5272], ["Si", 0.7824, 0.879, 0.7562], ["O", 0.7386, 0.4724, 0.4519], ["Si", 0.4579, 0.8783, 0.4808], ["O", 0.4984, 0.4199, 0.1387], ["Si", 0.3135, 0.0556, 0.7887], ["O", 0.5865, 0.4292, 0.6039], ["Si", 0.715, 0.2947, 0.908], ["Si", 0.2273, 0.8564, 0.1399], ["O", 0.0422, 0.6489, 0.1544], ["O", 0.3895, 0.5154, 0.6535], ["O", 0.3311, 0.9223, 0.4971], ["O", 0.8933, 0.8705, 0.681], ["Si", 0.4453, 0.244, 0.4479], ["Si", 0.4712, 0.2544, 0.8528], ["O", 0.9714, 0.0747, 0.8181], ["O", 0.5492, 0.6755, 0.7642], ["O", 0.4732, 0.2958, 0.3258], ["O", 0.4747, 0.8435, 0.3515], ["O", 0.7141, 0.2554, 0.2305], ["Si", 0.0497, 0.4017, 0.8272], ["O", 0.3195, 0.4929, 0.0501], ["O", 0.1404, 0.8121, 0.2539], ["O", 0.3581, 0.8574, 0.1606], ["O", 0.6431, 0.0678, 0.3472], ["O", 0.8466, 0.7549, 0.5034], ["O", 0.3776, 0.6735, 0.255], ["O", 0.9683, 0.7201, 0.9661], ["Si", 0.3146, 0.5924, 0.3414], ["Si", 0.0821, 0.6818, 0.2754], ["Si", 0.9457, 0.7902, 0.5889], ["O", 0.9492, 0.0528, 0.5316], ["O", 0.9734, 0.4005, 0.9471], ["O", 0.727, 0.0501, 0.5476], ["O", 0.173, 0.787, 0.0408], ["O", 0.8109, 0.2043, 0.8827], ["O", 0.5613, 0.1977, 0.5012], ["Si", 0.0506, 0.9873, 0.4793], ["Si", 0.4763, 0.4201, 0.2714], ["Si", 0.4499, 0.7837, 0.2349], ["Si", 0.0796, 0.6856, 0.0298], ["O", 0.3418, 0.7291, 0.663], ["O", 0.4066, 0.1354, 0.8467], ["O", 0.8115, 0.8486, 0.3091], ["O", 0.9302, 0.4108, 0.7534], ["O", 0.5775, 0.7681, 0.9612], ["O", 0.5046, 0.7888, 0.5654], ["O", 0.7692, 0.46, 0.2229], ["O", 0.7209, 0.4016, 0.8285], ["O", 0.5742, 0.5015, 0.3195], ["O", 0.8278, 0.196, 0.4275], ["O", 0.9139, 0.3073, 0.1544], ["Si", 0.7085, 0.517, 0.3285], ["Si", 0.1951, 0.4624, 0.011], ["Ge", 0.0213, 0.3201, 0.0568], ["Si", 0.4589, 0.402, 0.633], ["O", 0.0375, 0.9911, 0.3432], ["O", 0.3744, 0.7148, 0.8935], ["O", 0.7668, 0.009, 0.7862], ["O", 0.7583, 0.688, 0.0453], ["O", 0.3482, 0.6262, 0.4664], ["O", 0.0885, 0.5265, 0.7813], ["O", 0.728, 0.3408, 0.0344], ["Si", 0.848, 0.118, 0.7871], ["Si", 0.2957, 0.0506, 0.5276], ["O", 0.5654, 0.7586, 0.1711], ["O", 0.158, 0.7373, 0.7859], ["Si", 0.839, 0.6966, 0.9339], ["O", 0.1781, 0.3893, 0.9018], ["Si", 0.843, 0.7333, 0.3714], ["Si", 0.5938, 0.7323, 0.6483], ["O", 0.1863, 0.5966, 0.6065], ["O", 0.7809, 0.5213, 0.6598], ["O", 0.061, 0.1882, 0.0072], ["O", 0.3182, 0.0813, 0.6559]]}, "structure_after_r2scan": {"lattice_angstrom": [[12.086, -0.212, -0.043], [-0.212, 12.033, -0.073], [-0.043, -0.073, 11.962]], "sites_fractional": [["O", 0.5944, 0.2312, 0.8838], ["Si", 0.0695, 0.933, 0.2306], ["O", 0.508, 0.5589, 0.9523], ["O", 0.7996, 0.804, 0.8719], ["Si", 0.8323, 0.9209, 0.1989], ["O", 0.9759, 0.6959, 0.3476], ["Si", 0.818, 0.4803, 0.7795], ["O", 0.7343, 0.8893, 0.1096], ["O", 0.5207, 0.9955, 0.5135], ["Ge", 0.0788, 0.1646, 0.8615], ["O", 0.4497, 0.3125, 0.7325], ["O", 0.191, 0.0825, 0.8356], ["O", 0.3528, 0.4698, 0.3046], ["O", 0.0447, 0.8582, 0.5273], ["O", 0.175, 0.9781, 0.1576], ["O", 0.0653, 0.2734, 0.7694], ["O", 0.9611, 0.8995, 0.158], ["O", 0.8332, 0.5847, 0.8672], ["Si", 0.6142, 0.0813, 0.4767], ["Si", 0.841, 0.1243, 0.546], ["O", 0.1427, 0.5864, 0.9755], ["O", 0.8511, 0.179, 0.6692], ["O", 0.6282, 0.6388, 0.5606], ["O", 0.6849, 0.8248, 0.6846], ["O", 0.3537, 0.1376, 0.4416], ["Si", 0.6787, 0.5167, 0.5724], ["Si", 0.504, 0.6806, 0.8922], ["O", 0.9945, 0.6777, 0.6482], ["Si", 0.4398, 0.4577, 0.0159], ["Ge", 0.2977, 0.7801, 0.7905], ["O", 0.7544, 0.643, 0.3264], ["Si", 0.3169, 0.61, 0.5973], ["O", 0.1825, 0.6096, 0.3288], ["Ge", 0.7653, 0.142, 0.3089], ["Si", 0.6597, 0.777, 0.0731], ["O", 0.8405, 0.0521, 0.2271], ["O", 0.4272, 0.3447, 0.9435], ["Si", 0.1057, 0.6309, 0.7036], ["O", 0.163, 0.0515, 0.5177], ["Si", 0.7846, 0.3403, 0.1567], ["O", 0.1297, 0.4058, 0.1109], ["O", 0.3262, 0.9225, 0.8049], ["O", 0.3986, 0.3385, 0.5217], ["Si", 0.7862, 0.8752, 0.7593], ["O", 0.7339, 0.4745, 0.4562], ["Si", 0.4556, 0.8818, 0.4827], ["O", 0.4934, 0.4248, 0.1352], ["Si", 0.3107, 0.0559, 0.7874], ["O", 0.58, 0.4315, 0.6072], ["Si", 0.7127, 0.2937, 0.9081], ["Si", 0.2327, 0.8581, 0.1419], ["O", 0.0485, 0.645, 0.1544], ["O", 0.3801, 0.5081, 0.6541], ["O", 0.3278, 0.9197, 0.4963], ["O", 0.8979, 0.8661, 0.6871], ["Si", 0.4435, 0.2425, 0.4407], ["Si", 0.4676, 0.2553, 0.8523], ["O", 0.9671, 0.0738, 0.8269], ["O", 0.5469, 0.6777, 0.7635], ["O", 0.4661, 0.2951, 0.3176], ["O", 0.4767, 0.8458, 0.3539], ["O", 0.7181, 0.2463, 0.228], ["Si", 0.0438, 0.4008, 0.8213], ["O", 0.3181, 0.4989, 0.0432], ["O", 0.1451, 0.8117, 0.2553], ["O", 0.3629, 0.8579, 0.1622], ["O", 0.6478, 0.0632, 0.3466], ["O", 0.8485, 0.7512, 0.5044], ["O", 0.3796, 0.6732, 0.2549], ["O", 0.9689, 0.723, 0.9724], ["Si", 0.3158, 0.5915, 0.3411], ["Si", 0.0857, 0.6804, 0.2773], ["Si", 0.9471, 0.787, 0.5925], ["O", 0.944, 0.0448, 0.5296], ["O", 0.9693, 0.3974, 0.9418], ["O", 0.7223, 0.0575, 0.5504], ["O", 0.1765, 0.7886, 0.041], ["O", 0.805, 0.2028, 0.8837], ["O", 0.5622, 0.2031, 0.4898], ["Si", 0.0506, 0.9855, 0.4845], ["Si", 0.4717, 0.4208, 0.2681], ["Si", 0.4527, 0.7851, 0.2358], ["Si", 0.0813, 0.686, 0.0297], ["O", 0.3453, 0.7235, 0.6663], ["O", 0.4014, 0.1356, 0.8533], ["O", 0.8205, 0.8466, 0.3103], ["O", 0.9241, 0.4144, 0.7473], ["O", 0.5816, 0.7725, 0.9619], ["O", 0.5042, 0.7967, 0.569], ["O", 0.7685, 0.454, 0.2283], ["O", 0.72, 0.3991, 0.8276], ["O", 0.5729, 0.4998, 0.3193], ["O", 0.8344, 0.1961, 0.43], ["O", 0.9142, 0.3099, 0.1523], ["Si", 0.707, 0.5148, 0.3304], ["Si", 0.1929, 0.4671, 0.0054], ["Ge", 0.0199, 0.3227, 0.0535], ["Si", 0.4525, 0.399, 0.6318], ["O", 0.0457, 0.9873, 0.3476], ["O", 0.3767, 0.7206, 0.8956], ["O", 0.7673, 0.0046, 0.7871], ["O", 0.7571, 0.6882, 0.049], ["O", 0.3531, 0.6223, 0.4674], ["O", 0.0907, 0.5222, 0.7735], ["O", 0.7268, 0.3407, 0.0353], ["Si", 0.8473, 0.1164, 0.7905], ["Si", 0.2963, 0.0485, 0.5276], ["O", 0.5674, 0.7614, 0.1729], ["O", 0.1589, 0.7346, 0.783], ["Si", 0.8398, 0.6967, 0.9393], ["O", 0.1728, 0.3897, 0.8977], ["Si", 0.8475, 0.7312, 0.3713], ["Si", 0.591, 0.7342, 0.6472], ["O", 0.1842, 0.5973, 0.5991], ["O", 0.7715, 0.5323, 0.666], ["O", 0.0644, 0.1925, 0.0064], ["O", 0.3276, 0.0808, 0.6553]]}, "run_times": ["r²SCAN and HSE06 on the channel's crystal in our DFT code (8 atoms): 279 s on 16 vCPUs (AMD EPYC).", "melt, quench and vibrations of the glass with PET-MAD, 6 runs (117 atoms): 914 to 1,904 s each on 4 vCPUs (AMD EPYC, Intel Xeon).", "r²SCAN relaxation of the glass in our DFT code, 6 runs (117 atoms): 102 to 720 s each on 16 vCPUs (AMD EPYC, Intel Xeon).", "levels of the glass in our DFT code, once with HSE06 and twice with dielectric-dependent PBE0, 6 runs (117 atoms): 226 to 558 s each on 16 vCPUs (AMD EPYC, Intel Xeon).", "melt and quench of the insulator on the channel with PET-MAD, 10 runs (259 atoms): 670 to 1,836 s each on 16 vCPUs (AMD EPYC, Intel Xeon).", "r²SCAN relaxation of the stack in our DFT code, 10 runs (259 atoms): 249 to 526 s each on 16 vCPUs (AMD EPYC, Intel Xeon)."]}